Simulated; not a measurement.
{"series": "Core levels of the products of the adsorption of compounds of W on bare RuAl(110)", "what_changes": "the ligands", "about": "These values are gathered from the members' own records, and the series may have further members that aren't given here. A pair of members is compared in the methods that have both. The methods disagree on it if two put it in opposite orders, each by more than any stated margin, and it's otherwise too close to tell if one is within that margin. Signs are counted likewise. A percentage is null where the mean size is within the margin. Agreement between methods doesn't show that they're right.", "quantities": [{"quantity": "W 4f7/2 binding energy from the Fermi level, in eV", "methods_and_checks": ["Plane-wave PAW DFT in VASP 6.6.1, as the difference of total energies with and without a core hole, corrected on a surface for the hole's periodic images. Each functional takes the same structure, which r²SCAN+rVV10 in our DFT code relaxed, mostly from a learned potential's proposal. Each element's binding energies are tied to one measured line, so the functionals' agreement on their size shows little, and it's their changes between members that test them. The runs have a frozen core, and on our test molecules r²SCAN's 2p shifts of Al, Si, P and S were on average 6 to 7% larger than all-electron PySCF's, by up to 0.6 eV, and some metals' were off by as large a share or more. A small shift whose initial- and final-state parts nearly cancel can be off by a larger one. A member with unlike atoms of an element gives the sort that its note names. Unless the quantity names an element, that atom can be of another element from one member to the next, as the one that binds comes first. Outside metals each face has its own zero, its vacuum level, so a change of binding energy between faces includes that of their potentials, and spectra wouldn't show it as it stands. Members can differ in their site and coverage, and their own records have the known errors."], "members": [{"member": "WOCl4", "note": "4f7/2 of W in Cl3OW, bonded to O and 3 Cl, and to 2 Ru and Al of the surface; its sort is unchecked against measurements", "r²SCAN": 32.95, "RPBE": 32.83, "PBEsol": 32.81}, {"member": "WCl5", "note": "4f7/2 of W in Cl3W, bonded to 3 Cl, and to 2 Ru and 2 Al of the surface; its sort is unchecked against measurements", "r²SCAN": 32.6, "RPBE": 32.53, "PBEsol": 32.52}, {"member": "WF6", "note": "4f7/2 of W in F4W, bonded to 4 F, and to Ru of the surface; its sort is unchecked against measurements", "r²SCAN": 33.63, "RPBE": 33.49, "PBEsol": 33.45}, {"member": "WCl6", "note": "4f7/2 of W in Cl4W, bonded to 4 Cl, and to 2 Ru and 2 Al of the surface; its sort is unchecked against measurements", "r²SCAN": 32.6, "RPBE": 32.55, "PBEsol": 32.53}, {"member": "W(CO)6", "note": "4f7/2 of W in C4O4W, bonded to 4 C, and to 2 Ru and Al of the surface; its sort is unchecked against measurements", "r²SCAN": 30.86, "RPBE": 30.89, "PBEsol": 30.87}], "agreement": {"margin": 0.1, "all methods": {"on_each_member's_sign": {"agree": 5, "disagree": 0}, "on_each_pair's_order": {"agree": 9, "disagree": 0, "too_close_to_tell": 1}}, "RPBE against r²SCAN": {"on_each_member's_sign": {"agree": 5, "disagree": 0}, "on_each_pair's_order": {"agree": 9, "disagree": 0, "too_close_to_tell": 1}, "mean_difference": -0.07, "mean_absolute_difference_as_percent_of_the_mean_size": 0.3, "mean_absolute_difference_in_changes_between_members_as_percent_of_their_mean_size": 7.0}, "PBEsol against r²SCAN": {"on_each_member's_sign": {"agree": 5, "disagree": 0}, "on_each_pair's_order": {"agree": 9, "disagree": 0, "too_close_to_tell": 1}, "mean_difference": -0.092, "mean_absolute_difference_as_percent_of_the_mean_size": 0.3, "mean_absolute_difference_in_changes_between_members_as_percent_of_their_mean_size": 7.6}}}, {"quantity": "shift of the named atom's line from the free molecule's, in eV", "methods_and_checks": ["Plane-wave PAW DFT in VASP 6.6.1, as the difference of total energies with and without a core hole, corrected on a surface for the hole's periodic images. Each functional takes the same structure, which r²SCAN+rVV10 in our DFT code relaxed, mostly from a learned potential's proposal. Each element's binding energies are tied to one measured line, so the functionals' agreement on their size shows little, and it's their changes between members that test them. The runs have a frozen core, and on our test molecules r²SCAN's 2p shifts of Al, Si, P and S were on average 6 to 7% larger than all-electron PySCF's, by up to 0.6 eV, and some metals' were off by as large a share or more. A small shift whose initial- and final-state parts nearly cancel can be off by a larger one. A member with unlike atoms of an element gives the sort that its note names. Unless the quantity names an element, that atom can be of another element from one member to the next, as the one that binds comes first. Outside metals each face has its own zero, its vacuum level, so a change of binding energy between faces includes that of their potentials, and spectra wouldn't show it as it stands. Members can differ in their site and coverage, and their own records have the known errors."], "members": [{"member": "WOCl4", "note": "4f7/2 of W in Cl3OW, bonded to O and 3 Cl, and to 2 Ru and Al of the surface; counted from free WOCl4's W bonded to O and 4 Cl; its sort is unchecked against measurements", "r²SCAN": -5.19, "RPBE": -5.0, "PBEsol": -4.81}, {"member": "WF6", "note": "4f7/2 of W in F4W, bonded to 4 F, and to Ru of the surface; counted from free WF6's W bonded to 6 F; its sort is unchecked against measurements", "r²SCAN": -7.49, "RPBE": -7.11, "PBEsol": -6.93}, {"member": "WCl6", "note": "4f7/2 of W in Cl4W, bonded to 4 Cl, and to 2 Ru and 2 Al of the surface; counted from free WCl6's W bonded to 6 Cl; its sort is unchecked against measurements", "r²SCAN": -5.82, "RPBE": -5.52, "PBEsol": -5.29}], "agreement": {"margin": 0.1, "all methods": {"on_each_member's_sign": {"agree": 3, "disagree": 0}, "on_each_pair's_order": {"agree": 3, "disagree": 0}}, "RPBE against r²SCAN": {"on_each_member's_sign": {"agree": 3, "disagree": 0}, "on_each_pair's_order": {"agree": 3, "disagree": 0}, "mean_difference": 0.29, "mean_absolute_difference_as_percent_of_the_mean_size": 4.7, "mean_absolute_difference_in_changes_between_members_as_percent_of_their_mean_size": 8.3}, "PBEsol against r²SCAN": {"on_each_member's_sign": {"agree": 3, "disagree": 0}, "on_each_pair's_order": {"agree": 3, "disagree": 0}, "mean_difference": 0.49, "mean_absolute_difference_as_percent_of_the_mean_size": 7.9, "mean_absolute_difference_in_changes_between_members_as_percent_of_their_mean_size": 7.8}}}, {"quantity": "Cl 2p3/2 binding energy from the Fermi level, in eV", "methods_and_checks": ["Plane-wave PAW DFT in VASP 6.6.1, as the difference of total energies with and without a core hole, corrected on a surface for the hole's periodic images. Each functional takes the same structure, which r²SCAN+rVV10 in our DFT code relaxed, mostly from a learned potential's proposal. Each element's binding energies are tied to one measured line, so the functionals' agreement on their size shows little, and it's their changes between members that test them. The runs have a frozen core, and on our test molecules r²SCAN's 2p shifts of Al, Si, P and S were on average 6 to 7% larger than all-electron PySCF's, by up to 0.6 eV, and some metals' were off by as large a share or more. A small shift whose initial- and final-state parts nearly cancel can be off by a larger one. A member with unlike atoms of an element gives the sort that its note names. Unless the quantity names an element, that atom can be of another element from one member to the next, as the one that binds comes first. Outside metals each face has its own zero, its vacuum level, so a change of binding energy between faces includes that of their potentials, and spectra wouldn't show it as it stands. Members can differ in their site and coverage, and their own records have the known errors."], "members": [{"member": "WOCl4", "note": "2p3/2 of Cl, bonded to Al and 2 Ru of the surface; its sort is unchecked against measurements", "r²SCAN": 198.62, "RPBE": 198.69, "PBEsol": 198.76}, {"member": "WCl5", "note": "2p3/2 of Cl, bonded to Al and 2 Ru of the surface; its sort is unchecked against measurements", "r²SCAN": 198.88, "RPBE": 198.93, "PBEsol": 198.99}, {"member": "WCl6", "note": "2p3/2 of Cl, bonded to Al and 2 Ru of the surface; its sort is unchecked against measurements", "r²SCAN": 198.78, "RPBE": 198.84, "PBEsol": 198.9}], "agreement": {"margin": 0.1, "all methods": {"on_each_member's_sign": {"agree": 3, "disagree": 0}, "on_each_pair's_order": {"agree": 2, "disagree": 0, "too_close_to_tell": 1}}, "RPBE against r²SCAN": {"on_each_member's_sign": {"agree": 3, "disagree": 0}, "on_each_pair's_order": {"agree": 2, "disagree": 0, "too_close_to_tell": 1}, "mean_difference": 0.06, "mean_absolute_difference_as_percent_of_the_mean_size": 0.0, "mean_absolute_difference_in_changes_between_members_as_percent_of_their_mean_size": 7.7}, "PBEsol against r²SCAN": {"on_each_member's_sign": {"agree": 3, "disagree": 0}, "on_each_pair's_order": {"agree": 2, "disagree": 0, "too_close_to_tell": 1}, "mean_difference": 0.123, "mean_absolute_difference_as_percent_of_the_mean_size": 0.1, "mean_absolute_difference_in_changes_between_members_as_percent_of_their_mean_size": 11.5}}}, {"quantity": "O 1s binding energy from the Fermi level, in eV", "methods_and_checks": ["Plane-wave PAW DFT in VASP 6.6.1, as the difference of total energies with and without a core hole, corrected on a surface for the hole's periodic images. Each functional takes the same structure, which r²SCAN+rVV10 in our DFT code relaxed, mostly from a learned potential's proposal. Each element's binding energies are tied to one measured line, so the functionals' agreement on their size shows little, and it's their changes between members that test them. The runs have a frozen core, and on our test molecules r²SCAN's 2p shifts of Al, Si, P and S were on average 6 to 7% larger than all-electron PySCF's, by up to 0.6 eV, and some metals' were off by as large a share or more. A small shift whose initial- and final-state parts nearly cancel can be off by a larger one. A member with unlike atoms of an element gives the sort that its note names. Unless the quantity names an element, that atom can be of another element from one member to the next, as the one that binds comes first. Outside metals each face has its own zero, its vacuum level, so a change of binding energy between faces includes that of their potentials, and spectra wouldn't show it as it stands. Members can differ in their site and coverage, and their own records have the known errors."], "members": [{"member": "WOCl4", "note": "1s of O in Cl3OW, bonded to W, and to Al of the surface; its sort is unchecked against measurements", "r²SCAN": 530.26, "RPBE": 530.3, "PBEsol": 530.46}, {"member": "W(CO)6", "note": "1s of O in C4O4W, bonded to C, and to Ru of the surface; the mean of 1 at 530.99 and 1 at 531.66 in r²SCAN; its sort is unchecked against measurements", "r²SCAN": 531.32, "RPBE": 531.32, "PBEsol": 531.48}], "agreement": {"margin": 0.1, "all methods": {"on_each_member's_sign": {"agree": 2, "disagree": 0}, "on_each_pair's_order": {"agree": 1, "disagree": 0}}, "RPBE against r²SCAN": {"on_each_member's_sign": {"agree": 2, "disagree": 0}, "on_each_pair's_order": {"agree": 1, "disagree": 0}, "mean_difference": 0.02, "mean_absolute_difference_as_percent_of_the_mean_size": 0.0, "mean_absolute_difference_in_changes_between_members_as_percent_of_their_mean_size": 3.8}, "PBEsol against r²SCAN": {"on_each_member's_sign": {"agree": 2, "disagree": 0}, "on_each_pair's_order": {"agree": 1, "disagree": 0}, "mean_difference": 0.18, "mean_absolute_difference_as_percent_of_the_mean_size": 0.0, "mean_absolute_difference_in_changes_between_members_as_percent_of_their_mean_size": 3.8}}}, {"quantity": "shift from the substrate's own line, of a surface atom that the species has changed, in eV", "methods_and_checks": ["Plane-wave PAW DFT in VASP 6.6.1, as the difference of total energies with and without a core hole, corrected on a surface for the hole's periodic images. Each functional takes the same structure, which r²SCAN+rVV10 in our DFT code relaxed, mostly from a learned potential's proposal. Each element's binding energies are tied to one measured line, so the functionals' agreement on their size shows little, and it's their changes between members that test them. The runs have a frozen core, and on our test molecules r²SCAN's 2p shifts of Al, Si, P and S were on average 6 to 7% larger than all-electron PySCF's, by up to 0.6 eV, and some metals' were off by as large a share or more. A small shift whose initial- and final-state parts nearly cancel can be off by a larger one. A member with unlike atoms of an element gives the sort that its note names. Unless the quantity names an element, that atom can be of another element from one member to the next, as the one that binds comes first. Outside metals each face has its own zero, its vacuum level, so a change of binding energy between faces includes that of their potentials, and spectra wouldn't show it as it stands. Members can differ in their site and coverage, and their own records have the known errors."], "members": [{"member": "WOCl4", "note": "3d5/2 of surface Ru bonded to 6 Al and 4 Ru, and to Cl and W of the species; its sort is unchecked against measurements", "r²SCAN": 0.51, "RPBE": 0.48, "PBEsol": 0.48}, {"member": "WCl5", "note": "3d5/2 of surface Ru bonded to 6 Al and 4 Ru, and to W and Cl of the species; its sort is unchecked against measurements", "r²SCAN": 0.82, "RPBE": 0.77, "PBEsol": 0.76}, {"member": "WF6", "note": "2p3/2 of surface Al bonded to 6 Ru and Al, and to 2 F of the species; its sort is unchecked against measurements", "r²SCAN": 1.37, "RPBE": 1.3, "PBEsol": 1.27}, {"member": "WCl6", "note": "3d5/2 of surface Ru bonded to 6 Al and 4 Ru, and to W and Cl of the species; its sort is unchecked against measurements", "r²SCAN": 0.84, "RPBE": 0.78, "PBEsol": 0.77}, {"member": "W(CO)6", "note": "3d5/2 of surface Ru bonded to 6 Al and 4 Ru, and to C of the species; the mean of 1 at -0.07 and 1 at 0.59 in r²SCAN; its sort is unchecked against measurements", "r²SCAN": 0.26, "RPBE": 0.24, "PBEsol": 0.23}], "agreement": {"margin": 0.1, "all methods": {"on_each_member's_sign": {"agree": 5, "disagree": 0}, "on_each_pair's_order": {"agree": 9, "disagree": 0, "too_close_to_tell": 1}}, "RPBE against r²SCAN": {"on_each_member's_sign": {"agree": 5, "disagree": 0}, "on_each_pair's_order": {"agree": 9, "disagree": 0, "too_close_to_tell": 1}, "mean_difference": -0.046, "mean_absolute_difference_as_percent_of_the_mean_size": 6.1, "mean_absolute_difference_in_changes_between_members_as_percent_of_their_mean_size": 5.1}, "PBEsol against r²SCAN": {"on_each_member's_sign": {"agree": 5, "disagree": 0}, "on_each_pair's_order": {"agree": 9, "disagree": 0, "too_close_to_tell": 1}, "mean_difference": -0.058, "mean_absolute_difference_as_percent_of_the_mean_size": 7.6, "mean_absolute_difference_in_changes_between_members_as_percent_of_their_mean_size": 7.1}}}]}